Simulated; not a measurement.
{"formula": "BaHo2CuO5", "space_group": "Pnma", "property": "magnetic ground state among collinear orders", "method": {"name": "r²SCAN", "program": "our DFT code", "known_error": "On insulators without a U in our tests, it told rightly whether a magnet has a net moment or is an antiferromagnet in 124 of 135, missed measured ordered moments by 0.4 μB on average, and gave an order to 9 of 22 that really have none. Its competing phases and elements may have used any of our builds. Put on one zero, their energies agreed within 0.13 meV per atom in nine of ten, but about one magnetic run in fifty ended in another state."}, "notes": ["The moments are spins alone, and a site's is that within a sphere whose radius is about 0.4 of its atom's shortest bond.", "A label such as O2 counts that element's sites, in the structure's order.", "Ho is calculated as trivalent, with its 4f electrons held in the core, so their moment and levels are left out. Its PAW file is pslibrary's, regenerated with an added f projector that was set by agreement with VASP."], "caution": "Some of these results are doubtful; see the notes after them.", "structure": {"cell": {"a": 12.1, "b": 5.634, "c": 7.106}, "sites": [["Ba", "4c", 0.0951, 0.25, 0.0695], ["Ho", "4c", 0.2121, 0.25, 0.6152], ["Ho", "4c", 0.4258, 0.25, 0.8973], ["Cu", "4c", 0.3392, 0.25, 0.2839], ["O", "4c", 0.3994, 0.25, 0.5827], ["O", "8d", 0.0676, 0.5062, 0.6638], ["O", "8d", 0.2277, 0.0041, 0.3561]], "relaxed_in": "r²SCAN", "starting_structure": "a measured one from the Crystallography Open Database"}, "values": {"magnetic_order_without_4f_moments": "antiferromagnetic", "kind_of_order_is_decided_in_this_method": true, "net_moment_without_4f_moments_μB_per_formula_unit": 0.0, "site_moments_without_4f_moments_μB": {"Cu": [0.63, -0.63], "O2": [0.08, -0.08], "O3": [0.09, -0.09]}, "list_of_orders": [{"order": "the ground state's order (spins opposed in half of the Cu–Cu pairs at 5.02 Å, half at 5.70 Å, none at 6.07 Å and all at 7.11 Å)", "energy_meV_per_magnetic_atom": -10.5}, {"order": "spins opposed in half of the Cu–Cu pairs at 5.02 Å, half at 5.70 Å, none at 6.07 Å and none at 7.11 Å", "energy_meV_per_magnetic_atom": -10.5}, {"order": "spins opposed in none of the Cu–Cu pairs at 5.02 Å, all at 5.70 Å, all at 6.07 Å and none at 7.11 Å", "energy_meV_per_magnetic_atom": -8.6}, {"order": "spins opposed in half of the Cu–Cu pairs at 5.02 Å, half at 5.70 Å, half at 6.07 Å and all at 7.11 Å", "energy_meV_per_magnetic_atom": -6.9}, {"order": "spins opposed in all of the Cu–Cu pairs at 5.02 Å, none at 5.70 Å, all at 6.07 Å and none at 7.11 Å", "energy_meV_per_magnetic_atom": -6.9}, {"order": "parallel spins", "energy_meV_per_magnetic_atom": 0}]}, "ground_state": {"method": "r²SCAN", "program": "our DFT code", "energy_above_hull_meV_per_atom": 0}, "notes_on_the_results": {"notes": ["By their coarse meshes of k-points, the list's energies can be several meV off.", "Spins are opposed in half of the Cu–Cu pairs at 5.02 Å and in all at 5.63 Å. The spins form alternating (011) layers, 4.4 Å apart.", "This is the lowest state found from 14 collinear starts. The list's distances and energies, per Cu, are from rougher runs with fewer k-points, on the structure relaxed from parallel spins. With the full k-points, and relaxed only where that promised a gain, this state lies 10.5 meV per Cu below parallel spins. Relaxing this order promised next to no gain, so its structure is the one to which the parallel start relaxed. The list leaves out further states, from −6.9 up.", "Without a U, the gap in r²SCAN of a compound with moments on an open d shell can be several times too narrow."]}}